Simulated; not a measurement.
{"formula": "ZrP2Se6", "space_group": "P4_2/m", "property": "effective masses", "method": {"name": "r²SCAN+rVV10 without spin–orbit coupling or phonons, as the bare bands' conductivity masses, averaged over each edge's carriers at 300 K", "program": "The DFT code and BoltzTraP2 26.3.1", "known_error": "In our tests against HSE06 with spin–orbit coupling, r²SCAN's mean masses were 8% off for the electrons of 12 semiconductors and 13% off for the holes of nine, which were mostly too light."}, "notes": ["A carrier's mass is the harmonic mean over directions.", "The distance to the next band is the least at one k-point, among the states within 0.1 eV of the edge.", "The remaining notes are on the crystal's structure and ground state.", "The gap in r²SCAN+rVV10 is typically 20 to 30% too narrow, by our tests."], "caution": "Some of these results are doubtful; see the notes after them.", "values": {"electron_mass_mₑ": 0.86, "electron_masses_by_direction_mₑ": {"in the ab plane": 0.89, "along c": 0.82}, "electron_density_of_states_mass_mₑ": 0.82, "effective_density_of_conduction_states_at_300_K_per_cm3": 1.9e+19, "conduction_bottom_at": "M", "distance_to_the_next_conduction_band_eV": 0.28, "hole_mass_mₑ": 0.64, "hole_masses_by_direction_mₑ": {"in the ab plane": 1.4, "along c": 0.31}, "hole_density_of_states_mass_mₑ": 2.6, "effective_density_of_valence_states_at_300_K_per_cm3": 1.1e+20, "valence_top_at": "X", "distance_to_the_next_valence_band_eV": 0.0}, "structure": {"cell": {"a": 6.954, "c": 10.042}, "sites": [["Zr", "2e", 0, 0, 0.25], ["P", "4j", 0.0562, 0.3486, 0], ["Se", "4j", 0.193, 0.8441, 0], ["Se", "8k", 0.2181, 0.3113, 0.1832]], "relaxed_in": "r²SCAN+rVV10", "starting_structure": "a guess, made by putting other elements into another crystal's structure, and relaxing or resizing it with learned potentials"}, "ground_state": {"method": "r²SCAN+rVV10", "program": "dft", "energy_above_hull_meV_per_atom": 13, "magnetic_order": "none"}, "notes_on_the_results": {"notes": ["With spin–orbit coupling the valence top is at Γ, so the holes' masses may differ from these.", "The remaining notes are on the crystal's structure and ground state.", "The crystal lies 13 meV per atom above another structure of this formula, one from Alexandria in space group R3."]}, "run_times": {"this_property": ["r²SCAN+rVV10 single point with band energies, 6 runs (18 atoms, 36 k-points): from 10 s (bands at 21 k-points) to 48 s (bands at 320 k-points) on 16 vCPUs (AMD EPYC), summing to 3.2 min.", "r²SCAN+rVV10 single point with band energies (18 atoms, 36 k-points, bands at 1 k-point): 14 s on 4 vCPUs (AMD EPYC).", "BoltzTraP2, band interpolation and Boltzmann transport (18 atoms, 5 bands, 639 irreducible k-points): 9 s on 4 vCPUs (AMD EPYC).", "Together these used 53 vCPU-minutes."]}}